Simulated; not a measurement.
{"series": "Mn on Ga's site in GaN, at each charge, as a scatterer of heat", "what_changes": "the charge", "about": "These values are gathered from the members' own records, and the series may have further members that aren't given here. A pair of members is compared in the methods that have both. The methods disagree on it if two put it in opposite orders, each by more than any stated margin, and it's otherwise too close to tell if one is within that margin. Signs are counted likewise. A percentage is null where the mean size is within the margin. Agreement between methods doesn't show that they're right.", "quantities": [{"quantity": "the thermal resistivity that 1e20 defects per cm³ add at 300 K, in m K/kW", "methods_and_checks": ["Each value is from VASP's force constants in that method, our T-matrix for one defect, and phono3py's Boltzmann equation, with our own sum over the three lowest branches. HSE06 and PBEsol take part of their force constants from r²SCAN, so the three aren't independent. Scattering by free carriers is left out, and for dopants that give them the measured added resistivity is typically four times r²SCAN's. For other impurities r²SCAN's is typically off by a factor of 1.6, either way. Both missed our pass mark of 1.5. Defects nearly always lower the conductivity, so the tally of signs says little here."], "members": [{"member": "a charge of +2", "r²SCAN": 2.29, "HSE06": 2.22, "PBEsol": 2.43}, {"member": "a charge of 0", "r²SCAN": 3.86, "HSE06": 6.31, "PBEsol": 3.17}, {"member": "a charge of −1", "r²SCAN": 1.77, "HSE06": 1.46, "PBEsol": 1.97}], "agreement": {"all methods": {"on_each_member's_sign": {"agree": 3, "disagree": 0}, "on_each_pair's_order": {"agree": 3, "disagree": 0}}, "HSE06 against r²SCAN": {"on_each_member's_sign": {"agree": 3, "disagree": 0}, "on_each_pair's_order": {"agree": 3, "disagree": 0}, "mean_difference": 0.69, "mean_absolute_difference_as_percent_of_the_mean_size": 35.7, "mean_absolute_difference_in_changes_between_members_as_percent_of_their_mean_size": 132.1}, "PBEsol against r²SCAN": {"on_each_member's_sign": {"agree": 3, "disagree": 0}, "on_each_pair's_order": {"agree": 3, "disagree": 0}, "mean_difference": -0.117, "mean_absolute_difference_as_percent_of_the_mean_size": 13.0, "mean_absolute_difference_in_changes_between_members_as_percent_of_their_mean_size": 42.6}}}, {"quantity": "the fall in the conductivity, as a mean over directions, at 300 K with 1e20 defects per cm³, in per cent", "methods_and_checks": ["Each value is from VASP's force constants in that method, our T-matrix for one defect, and phono3py's Boltzmann equation, with our own sum over the three lowest branches. HSE06 and PBEsol take part of their force constants from r²SCAN, so the three aren't independent. Scattering by free carriers is left out, and for dopants that give them the measured added resistivity is typically four times r²SCAN's. For other impurities r²SCAN's is typically off by a factor of 1.6, either way. Both missed our pass mark of 1.5. Defects nearly always lower the conductivity, so the tally of signs says little here."], "members": [{"member": "a charge of +2", "r²SCAN": 35.2, "HSE06": 34.2, "PBEsol": 34.9}, {"member": "a charge of 0", "r²SCAN": 47.7, "HSE06": 59.7, "PBEsol": 41.2}, {"member": "a charge of −1", "r²SCAN": 29.5, "HSE06": 25.5, "PBEsol": 30.4}], "agreement": {"margin": 1.0, "all methods": {"on_each_member's_sign": {"agree": 3, "disagree": 0}, "on_each_pair's_order": {"agree": 3, "disagree": 0}}, "HSE06 against r²SCAN": {"on_each_member's_sign": {"agree": 3, "disagree": 0}, "on_each_pair's_order": {"agree": 3, "disagree": 0}, "mean_difference": 2.33, "mean_absolute_difference_as_percent_of_the_mean_size": 15.1, "mean_absolute_difference_in_changes_between_members_as_percent_of_their_mean_size": 87.9}, "PBEsol against r²SCAN": {"on_each_member's_sign": {"agree": 3, "disagree": 0}, "on_each_pair's_order": {"agree": 3, "disagree": 0}, "mean_difference": -1.97, "mean_absolute_difference_as_percent_of_the_mean_size": 6.9, "mean_absolute_difference_in_changes_between_members_as_percent_of_their_mean_size": 40.7}}}, {"quantity": "the guest's mean stiffness against being moved alone, as a change in per cent from that of the atom that it replaces", "methods_and_checks": ["Each value is from VASP's force constants in that method, our T-matrix for one defect, and phono3py's Boltzmann equation, with our own sum over the three lowest branches. HSE06 and PBEsol take part of their force constants from r²SCAN, so the three aren't independent. Scattering by free carriers is left out, and for dopants that give them the measured added resistivity is typically four times r²SCAN's. For other impurities r²SCAN's is typically off by a factor of 1.6, either way. Both missed our pass mark of 1.5."], "members": [{"member": "a charge of +2", "r²SCAN": 43.0, "HSE06": 40.0, "PBEsol": 46.0}, {"member": "a charge of 0", "r²SCAN": -27.0, "HSE06": -26.0, "PBEsol": -23.0}, {"member": "a charge of −1", "r²SCAN": -37.0, "HSE06": -35.0, "PBEsol": -38.0}], "agreement": {"margin": 2.0, "all methods": {"on_each_member's_sign": {"agree": 3, "disagree": 0}, "on_each_pair's_order": {"agree": 3, "disagree": 0}}, "HSE06 against r²SCAN": {"on_each_member's_sign": {"agree": 3, "disagree": 0}, "on_each_pair's_order": {"agree": 3, "disagree": 0}, "mean_difference": 0.0, "mean_absolute_difference_as_percent_of_the_mean_size": 5.6, "mean_absolute_difference_in_changes_between_members_as_percent_of_their_mean_size": 6.2}, "PBEsol against r²SCAN": {"on_each_member's_sign": {"agree": 3, "disagree": 0}, "on_each_pair's_order": {"agree": 3, "disagree": 0}, "mean_difference": 2.0, "mean_absolute_difference_as_percent_of_the_mean_size": 7.5, "mean_absolute_difference_in_changes_between_members_as_percent_of_their_mean_size": 6.2}}}]}